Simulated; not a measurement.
{"formula": "Bi2PdIrO8", "space_group": "P2/m", "property": "magnetic ground state among collinear orders", "method": {"name": "r²SCAN", "program": "The DFT code, and the DFT code for spin–orbit coupling, in r²SCAN's locally collinear form", "known_error": "On oxides and halides that come out as metals without a U in our tests, it told rightly whether a magnet has a net moment or is an antiferromagnet in 25 of 44, and gave moments to 32 of 38 that have no magnetic order. Its competing phases and elements may have used any of our builds. Put on one zero, their energies agreed within 0.13 meV per atom in nine of ten, but about one magnetic run in fifty ended in another state."}, "notes": ["The moments are spins alone, and a site's is that within a sphere whose radius is about 0.4 of its atom's shortest bond. That holds only a third to three quarters of a 4d or 5d ion's spin.", "A label such as O2 counts that element's sites, in the structure's order.", "The values with spin–orbit coupling rest on a further run, with no atom moved and the spins started along c. All the others leave it out.", "Without a U, r²SCAN can turn an insulating oxide or halide with moments into a metal.", "The magnetic orders were compared without spin–orbit coupling, which is strong on Ir, and can change which is lowest.", "r²SCAN can give a metal moments that are too large, or that the real one lacks, and can choose the wrong order."], "caution": "Some of these results are doubtful; see the notes after them.", "values": {"magnetic_order": "antiferromagnetic", "kind_of_order_is_decided_in_this_method": true, "net_moment_μB_per_formula_unit": 0.0, "site_moments_μB": {"Ir": [0.6, -0.6], "O2": [0.12, -0.12], "O3": [0.06, -0.06]}, "with_spin_orbit": {"sizes_of_spin_moments_μB": {"Ir": 0.51}}, "without_it_on_the_same_k_points": {"sizes_of_spin_moments_μB": {"Ir": 0.6}}, "list_of_orders": [{"order": "the ground state's order (spins opposed in all of the Ir–Ir pairs at 4.86 Å and all at 6.66 Å)", "energy_meV_per_magnetic_atom": -12.1}, {"order": "spins opposed in all of the Ir–Ir pairs at 4.86 Å and none at 6.66 Å", "energy_meV_per_magnetic_atom": -7.9}, {"order": "spins opposed in none of the Ir–Ir pairs at 4.86 Å and all at 6.66 Å", "energy_meV_per_magnetic_atom": -7.4}, {"order": "parallel spins", "energy_meV_per_magnetic_atom": 0}]}, "structure": {"cell": {"a": 4.852, "b": 6.651, "c": 4.885, "beta": 90.67}, "sites": [["Bi", "2i", 0, 0.2473, 0], ["Pd", "1g", 0.5, 0, 0.5], ["Ir", "1h", 0.5, 0.5, 0.5], ["O", "2m", 0.2145, 0, 0.201], ["O", "2n", 0.2343, 0.5, 0.2135], ["O", "4o", 0.3179, 0.2575, 0.6647]], "relaxed_in": "r²SCAN", "starting_structure": "a calculated one from the Alexandria database"}, "ground_state": {"method": "r²SCAN", "program": "The DFT code, and the DFT code for spin–orbit coupling, in r²SCAN's locally collinear form", "energy_above_hull_meV_per_atom": 118}, "notes_on_the_results": {"notes": ["By their coarse meshes of k-points, the list's energies can be several meV off.", "Spins are opposed in all of the Ir–Ir pairs at 4.85 Å and in all at 4.89 Å. The spins form alternating (1 1 −1) layers, 3.1 Å apart.", "This is the lowest state found from ten collinear starts. The list's distances and energies, per Ir, are from rougher runs with fewer k-points, on the structure relaxed from parallel spins. With the two compared states relaxed and with the full k-points, this state lies 9.6 meV per Ir below parallel spins. The list leaves out further states, from +3.9 up.", "The spins' common axis was held where it started, and another may be lower in energy.", "With spin–orbit coupling, Ir's spin density can point many ways within each atom, and r²SCAN has no unique form for that. The run with it takes the locally collinear form, which follows the spin's direction at each point. The gap and Ir's spin can depend strongly on that choice, and on the code. The projected form, which is the DFT code's default and takes only the spin along one axis, tends to give narrower gaps, and the multicollinear form wider ones. None is known to be the most accurate.", "The integral of the spin density's size, whatever its direction, is 1.34 μB per formula unit with the coupling and 1.53 without it."]}}